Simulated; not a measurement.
{"formula": "Sr5Zr3F22", "space_group": "P2_12_12", "property": "surface energy and band edges", "of": {"face": "(0 1 1)", "termination": "F, with 2 F at 0.18 Å, F at 0.40 Å and F at 0.48 Å beneath it as cut"}, "method": {"name": "r²SCAN on a slab, with HSE06 for the band edges that are marked so", "program": "dft", "known_error": "In our tests on ten faces, ionisation energies were on average 0.4 eV off in HSE06 and 0.8 in r²SCAN, and up to 1.1 and 1.7 too low (MgO), and seven faces' affinities 0.3 and 0.4 eV off on average, and up to 0.9 and 1.2; the surface energy is untested."}, "notes": ["The band edges are the crystal's own, and leave out the face's states in the gap.", "The cut parts a slightly buckled plane of atoms, and a face that ends in the whole plane can have very different values.", "The cut breaks 10.8 Sr–F (2.44 to 2.92 Å) and 3.6 Zr–F (2.11 to 2.22 Å) bonds per nm², for the two new faces together.", "The slab is bare and stoichiometric. A learned potential (PET-OMat) chose its cut and starting positions, from which r²SCAN relaxed it, with its middle held. A reconstruction may have been missed.", "The remaining notes are on the crystal's structure and ground state.", "The gap of a halide in r²SCAN is typically 25 to 35% too narrow, by our tests."], "caution": "Some of these results are doubtful; see the notes after them.", "structure": {"cell": {"a": 7.643, "b": 10.334, "c": 10.256}, "sites": [["Sr", "2a", 0, 0, 0.0216], ["Sr", "2a", 0, 0, 0.461], ["Sr", "2b", 0, 0.5, 0.9371], ["Sr", "4c", 0.2358, 0.7058, 0.2529], ["Zr", "2b", 0, 0.5, 0.5386], ["Zr", "4c", 0.2463, 0.788, 0.7751], ["F", "4c", 0.0112, 0.7987, 0.8759], ["F", "4c", 0.0281, 0.3425, 0.1237], ["F", "4c", 0.0639, 0.158, 0.2923], ["F", "4c", 0.0672, 0.8471, 0.635], ["F", "4c", 0.088, 0.3895, 0.3702], ["F", "4c", 0.0906, 0.6104, 0.7073], ["F", "4c", 0.2121, 0.3916, 0.6005], ["F", "4c", 0.2139, 0.6069, 0.4735], ["F", "4c", 0.2163, 0.9832, 0.8313], ["F", "4c", 0.2369, 0.8873, 0.1143], ["F", "4c", 0.2409, 0.1541, 0.0737]], "relaxed_in": "r²SCAN", "starting_structure": "a measured one from the Crystallography Open Database", "slab": {"atoms": 180, "thickness_A": 21.8, "surface_cell": {"a": 7.64, "b": 14.56, "gamma": 90.0}}}, "values": {"surface_energy_J_per_m2": 0.49, "ionisation_energy_eV": 8.92, "electron_affinity_eV": 2.66, "ionisation_energy_hse06_eV": 10.03, "electron_affinity_hse06_eV": 2.2, "gap_at_face_eV": 6.0, "filled_surface_states_above_valence_top_eV": 0.27, "tensile_surface_stress_averaged_over_directions_N_per_m": 1.3, "outer_atoms_move_out_from_slab_middle_A": {"F": -0.45}}, "ground_state": {"method": "r²SCAN", "program": "dft", "energy_above_hull_meV_per_atom": 0, "magnetic_order": "none"}, "notes_on_the_results": {"notes": ["The gap is wider than any in our tests, so the band edges may be off by more than in those.", "Another cut of this face gives 0.52 J/m²."]}, "run_times": {"this_property": ["The learned potential PET-OMat, first guess at the structure, which DFT may not use (60 atoms): 14 s on 4 vCPUs (AMD EPYC).", "The learned potential PET-OMat, screening and relaxations of candidate slabs, 4 runs: from 2.5 min (at most 128 atoms, 1 face) to 14 min (at most 200 atoms, 5 faces) on 16 vCPUs, summing to 30 min.", "r²SCAN relaxation in a fixed cell, 8 runs (6 k-points, cell with vacuum): from 29 s (60 atoms, 6 steps) to 3.1 min (180 atoms, 5 steps) on 16 vCPUs (AMD EPYC), summing to 13 min.", "r²SCAN single point, 14 runs: from 17 s (60 atoms, 18 k-points) to 2.3 min (180 atoms, 6 k-points, cell with vacuum) on 16 vCPUs (AMD EPYC), summing to 12 min.", "r²SCAN single point (60 atoms, 4 k-points, cell with vacuum): 42 s on 4 vCPUs (AMD EPYC).", "r²SCAN single point with band energies, 5 runs: from 14 s (60 atoms, 12 k-points, bands at 1 k-point) to 7.9 min (180 atoms, 6 k-points, bands at 14 k-points, cell with vacuum) on 16 vCPUs (AMD EPYC), summing to 20 min.", "r²SCAN single point with band energies (60 atoms, 8 k-points, bands at 1 k-point): 25 s on 4 vCPUs (AMD EPYC).", "HSE06 single point (60 atoms, 8 k-points): 35 s on 32 vCPUs (AMD EPYC).", "HSE06 single point, 4 runs (cell with vacuum): from 78 s (60 atoms, 4 k-points) to 2.7 min (120 atoms, 2 k-points) on 16 vCPUs (AMD EPYC), summing to 7.2 min.", "Together these used 22 vCPU-hours.", "These runs were for 4 cuts of its faces together."]}}